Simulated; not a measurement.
{"formula": "CeIr5", "space_group": "P6/mmm", "property": "relaxed structure and formation energy", "method": {"name": "r²SCAN", "program": "our DFT code", "known_error": "On alloys and other crystals with few anions or none in our tests, it missed measured formation enthalpies by 0.05 eV per atom and volumes by 1.5% on average."}, "notes": ["A learned potential took the relaxation's first steps, and DFT finished it. No distortion of lower symmetry was looked for, except any that an order of spins or orbitals brings, so the crystal may be unstable against one.", "The values with spin–orbit coupling rest on a further run, with no atom moved and the spins started along c. All the others leave it out. In our tests on six compounds, our DFT code and VASP differed by 0.01 eV per atom on average in the coupling's effect on the formation energy.", "The hull is built from a list of measured and predicted phases of these elements, in the same method. Most of those were relaxed by a learned potential and then loosely by DFT, which in a few left the potential's cell as it was.", "In our tests the cohesive energies of 22 transition metals missed by 0.4 eV per atom on average, and a compound carries its elements' errors in proportion.", "The states at the Fermi level are averaged over about 0.1 eV.", "A label such as Ir1 counts that element's sites, in the structure's order.", "The formation energy is relative to fcc Ce and fcc Ir.", "r²SCAN leaves the 4f electron of trivalent Ce at the Fermi level, which can make an insulator a metal. A partly filled 4f shell has several states in r²SCAN, and a calculation can end in one that is up to 0.1 eV per atom above the lowest."], "caution": "Some of these results are doubtful; see the notes after them.", "structure": {"cell": {"a": 5.264, "c": 4.335}, "sites": [["Ce", "1a", 0, 0, 0], ["Ir", "2c", "1/3", "2/3", 0], ["Ir", "3g", 0.5, 0, 0.5]], "relaxed_in": "r²SCAN", "before_relaxation": {"source": "a measured one from the Crystallography Open Database", "space_group": "P6/mmm", "cell": {"a": 5.282, "c": 4.328}, "sites": [["Ce", "1a", 0, 0, 0], ["Ir", "2c", "1/3", "2/3", 0], ["Ir", "3g", 0.5, 0, 0.5]]}}, "values": {"formation_energy_eV_per_atom": -0.381, "energy_above_hull_meV_per_atom": 59, "cohesive_energy_eV_per_atom": 6.98, "band_gap_eV": 0.0, "states_at_fermi_level_per_eV_per_atom": 1.1, "unenhanced_sommerfeld_coefficient_mJ_per_K2_per_mol_of_atoms": 2.59, "density_g_per_cm3": 17.58, "volume_Å3_per_atom": 17.34, "magnetic_order": "ferromagnetic", "kind_of_order_is_decided_in_this_method": false, "net_moment_μB_per_formula_unit": 0.23, "formation_energy_with_spin_orbit_eV_per_atom": -0.398, "band_gap_with_spin_orbit_eV": 0.0, "dimensions_of_bonding": 3, "is_polar": false, "nearest_neighbours_Å": {"Ir–Ir": 2.63, "Ce–Ir": 3.04}, "neighbours": {"Ce": "18 Ir (6 at 3.04 and 12 at 3.41 Å)", "Ir1": "9 Ir (6 at 2.65 and 3 at 3.04 Å) and 3 Ce at 3.04 Å", "Ir2": "8 Ir (4 at 2.63 and 4 at 2.65 Å) and 4 Ce at 3.41 Å [icosahedron]"}, "lowest_mixture_of_other_formulas": [{"formula": "CeIr3", "space_group": "P6_3/mmc", "share_of_atoms": 0.667, "formation_energy_eV_per_atom": -0.659, "structure_is_from": "the Materials Project"}, {"formula": "Ir", "share_of_atoms": 0.333}], "energy_above_that_mixture_meV_per_atom": 59}, "measured": ["Measured at an unlisted temperature: a = 5.282 Å and c = 4.328 Å (Zeitschrift für Metallkunde 80, 192, 1989; COD 1524079). The relaxed volume is 0.5% smaller.", "Measured: band gap 0 eV (a metal, no gap).", "Measured: volume 17.43 Å³/atom (diffraction)."], "notes_on_the_results": {"notes": ["Learned potentials relaxed some other structures of this formula and put them higher, and DFT didn't calculate them. The nearest is in space group F-43m, and is estimated to lie about 245 meV per atom higher.", "The relaxed crystal is itself among the listed phases, one from the Materials Project, and the Materials Project or the COD lists a sample in its space group.", "The magnetic order is undecided, since the lowest states are too close to rank with confidence. DFT often gives a metal weak moments that the real one lacks, so this one's may not be real.", "Its states at the Fermi level have no value with spin–orbit coupling, since the ground state and the further runs with it and without it don't all have the same net moment, which may or may not be the coupling's doing."]}, "run_times": {"relaxation_and_ground_state": ["Our DFT code, r²SCAN single point, 8 runs: from 20 s (6 atoms, 576 k-points, light settings) to 2.1 min (6 atoms, 1,200 k-points, spin-polarised) on 4 vCPUs (AMD EPYC), summing to 7.6 min.", "Our DFT code, r²SCAN single point, 3 runs (12 atoms, spin-polarised): from 37 s (288 k-points, light settings) to 44 s (384 k-points, light settings) on 16 vCPUs (AMD EPYC), summing to 2.0 min.", "Our DFT code, r²SCAN relaxation (6 atoms, 441 k-points, spin-polarised, 4 steps): 43 s on 16 vCPUs (AMD EPYC).", "Our DFT code, r²SCAN single point with band energies (6 atoms, 1,200 k-points, bands at 192 k-points, spin-polarised): 23 s on 16 vCPUs (AMD EPYC).", "Our DFT code, r²SCAN single point with density of states (6 atoms, 252 k-points, 2,016-point k-mesh for the density of states, spin-polarised): 56 s on 4 vCPUs (AMD EPYC).", "Our DFT code, r²SCAN+SOC single point with density of states (6 atoms, 252 k-points, 2,016-point k-mesh for the density of states): 62 s on 16 vCPUs (AMD EPYC).", "Together these used 1.7 vCPU-hours."]}}